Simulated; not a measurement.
{"formula": "InF2", "space_group": "C2/c", "property": "spin–orbit splittings at the band edges", "method": {"name": "r²SCAN with spin–orbit coupling", "program": "dft", "known_error": "In our tests on 11 semiconductors with no atom heavier than tellurium, r²SCAN's split-off energies were typically 5% under the measured ones (in Carrier and Wei, arXiv:cond-mat/0403409), while its gaps are usually too narrow, and its spin splittings have had only one test against measurement (Sakano et al., arXiv:1205.3005)."}, "notes": ["The bands, and so the gap, were made self-consistent with spin–orbit coupling, with no atom moved.", "The crystal has an inversion, which with time reversal keeps every level twofold, so no band's spins are split.", "Coordinates of k are in the reciprocal axes of the conventional cell.", "The remaining notes are on the crystal's structure and ground state.", "The gap of a halide in r²SCAN is typically 25 to 35% too narrow, by our tests."], "values": {"r²SCAN_gap_without_the_coupling_eV": 1.37, "r²SCAN_gap_with_the_coupling_eV": 1.37, "valence_top_at": "zone-boundary point k = (1, 0, 0)", "conduction_bottom_at": "zone-boundary point k = (1, 0, 0)", "valence_spin_splitting_meV": 0, "valence_spin_splitting_coefficient_α_eV_Å": 0, "conduction_spin_splitting_meV": 0, "conduction_spin_splitting_coefficient_α_eV_Å": 0}, "structure": {"cell": {"a": 13.382, "b": 5.287, "c": 5.829, "beta": 106.36}, "sites": [["In", "4c", 0.25, 0.25, 0], ["In", "4e", 0, 0.2457, 0.25], ["F", "8f", 0.1045, 0.405, 0.9522], ["F", "8f", 0.2037, 0.0633, 0.6682]], "relaxed_in": "r²SCAN", "starting_structure": "a calculated one from the Alexandria database"}, "ground_state": {"method": "r²SCAN", "program": "dft", "energy_above_hull_meV_per_atom": 0, "magnetic_order": "none"}, "notes_on_the_results": {"notes": ["Without the coupling, neither edge is a threefold level that lies clear of the other bands, so no split-off energy is given."]}, "run_times": {"this_property": ["r²SCAN+SOC single point with band energies (12 atoms, 48 k-points, with a search for the band edges over many further k-points): 12 s on 16 vCPUs (AMD EPYC)."]}}